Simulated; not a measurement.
{"formula": "PrLuO3", "space_group": "Pnma", "property": "lattice thermal conductivity", "of": {"temperature_K": 300}, "method": {"name": "the phonons' Boltzmann equation with three-phonon, four-phonon and isotope scattering, and wave-like tunnelling between branches, on forces from r²SCAN", "program": "Our DFT code, phono3py 4.13 and FourPhonon 1.3, with our own scripts for the force constants", "known_error": "In our test of r²SCAN near 300 K on 7 crystals with such strongly damped phonons, it was typically a factor of 1.4 from the measured value, and mostly too low."}, "notes": ["The crystal is taken as perfectly ordered, and any mixing of its elements on one kind of site, as in a solid solution, would usually lower the conductivity, and greatly if their masses differ widely.", "The conductivity is a mean over directions, for the perfect lattice as it is at 0 K, whether or not that survives to this temperature.", "The force constants were fitted to the forces in 70 randomly displaced supercells, with Born charges found by perturbation theory in our DFT code with r²SCAN.", "The strongest bonds set the cubic forces' share, which says little of a loosely held atom.", "The carriers' medians are weighted by the heat that each mode carries, and that of the free path needn't be the product of the other two. These medians follow whichever modes still carry the heat, so more scattering can raise them.", "Branches are counted from the lowest at each wavevector.", "The phonons' mesh has 315 wavevectors, and a listed mode's share of the heat is that of all its equivalent wavevectors together. The modes nearest Γ also stand for the longer waves that the mesh misses, so their shares, and those of the lowest frequencies, depend on the mesh. The four-phonon rates are sampled at random, so the lifetime and share of a mode that is scattered mostly that way can be far off.", "Tunnelling between branches is in the conductivity, and is left out of the shares of the heat and of the medians.", "The 4f levels of Pr, which scatter phonons and hold heat in a real crystal, are left out.", "An element's sites are numbered in the order in which the structure lists them.", "Wavevectors q are in the reciprocal axes of the conventional cell.", "Our tests of these vibrations against measurement had no crystal with a partly filled 4f shell in the core.", "The remaining notes are on the crystal's structure and ground state.", "Pr is calculated as trivalent, with its 4f electrons held in the core, so their moment and levels are left out. Its PAW file is pslibrary's, regenerated with an added f projector that was set by agreement with VASP.", "Pr's filled 4f level can really lie above the anions' bands, and narrow the gap greatly.", "The gap in r²SCAN is usually too narrow, unless a real 4f level lies inside it."], "caution": "Some of these results are doubtful; see the notes after them.", "structure": {"cell": {"a": 6.007, "b": 8.342, "c": 5.759}, "sites": [["Pr", "4c", 0.0555, 0.25, 0.482], ["Lu", "4a", 0, 0, 0], ["O", "4c", 0.4463, 0.25, 0.6249], ["O", "8d", 0.1967, 0.5664, 0.6943]], "relaxed_in": "r²SCAN", "starting_structure": "a calculated one from the Materials Project"}, "values": {"conductivity_W_per_m_K": 2.6, "conductivity_by_axis_W_per_m_K": {"a": 2.7, "b": 2.6, "c": 2.4}, "isotopically_pure_conductivity_W_per_m_K": 2.6, "conductivity_in_100_nm_grains_W_per_m_K": 1.9, "conductivity_by_axis_within_one_100_nm_grain_W_per_m_K": {"a": 1.9, "b": 1.9, "c": 1.8}, "frequency_below_which_heat_is_carried_in_100_nm_grains_cm-1": {"50%": 62, "90%": 310}, "percent_of_heat_by_the_lowest_three_branches_in_100_nm_grains": 57, "lattice_thermal_diffusivity_mm2_per_s": 1.1, "isochoric_heat_capacity_MJ_per_m3_K": 2.39, "heat_carriers": {"median_free_path_nm": 34, "median_speed_km_per_s": 2.7, "median_lifetime_ps": 9.8, "percent_of_heat_capacity_that_carries_half_the_heat": 0.3}, "frequency_below_which_heat_is_carried_cm-1": {"50%": 48, "90%": 222}, "percent_of_heat_by_frequency_cm-1": {"0 to 50": 53, "50 to 100": 24, "100 to 150": 9, "150 to 200": 4, "200 to 250": 2, "250 to 300": 2, "300 to 350": 2, "350 to 400": 2, "over 400": 3}, "percent_of_heat_by_branch": {"1": 22, "2": 19, "3": 29, "4": 1, "5": 1, "6": 1, "7 to 60": 27}, "modes_that_carry_the_most_heat": [{"branch": 3, "at": "q = (1/7, 0, 0)", "equivalent_wavevectors": 2, "frequency_cm-1": 46, "speed_km_per_s": 5.6, "lifetime_ps": 26, "percent_of_heat": 7.2}, {"branch": 1, "at": "q = (0, 1/5, 0)", "equivalent_wavevectors": 2, "frequency_cm-1": 23, "speed_km_per_s": 2.9, "lifetime_ps": 76, "percent_of_heat": 5.5}, {"branch": 3, "at": "q = (1/7, 1/5, 0)", "equivalent_wavevectors": 4, "frequency_cm-1": 62, "speed_km_per_s": 5.0, "lifetime_ps": 15, "percent_of_heat": 5.4}, {"branch": 3, "at": "q = (0, 0, 1/9)", "equivalent_wavevectors": 2, "frequency_cm-1": 36, "speed_km_per_s": 5.5, "lifetime_ps": 24, "percent_of_heat": 4.5}, {"branch": 1, "at": "q = (0, 0, 1/9)", "equivalent_wavevectors": 2, "frequency_cm-1": 19, "speed_km_per_s": 2.8, "lifetime_ps": 83, "percent_of_heat": 4.3}, {"branch": 3, "at": "q = (0, 1/5, 0)", "equivalent_wavevectors": 2, "frequency_cm-1": 39, "speed_km_per_s": 4.6, "lifetime_ps": 21, "percent_of_heat": 3.9}, {"branch": 3, "at": "q = (0, 1/5, 1/9)", "equivalent_wavevectors": 4, "frequency_cm-1": 53, "speed_km_per_s": 4.8, "lifetime_ps": 9.6, "percent_of_heat": 3.1}, {"branch": 2, "at": "q = (1/7, 1/5, 1/9)", "equivalent_wavevectors": 8, "frequency_cm-1": 38, "speed_km_per_s": 2.7, "lifetime_ps": 16, "percent_of_heat": 2.8}], "heat_capacity_weighted_anharmonic_linewidth_percent_of_frequency": 4.8, "cubic_forces_at_classical_thermal_displacements_percent_of_harmonic": 15, "four_phonon_percent_of_heat_carrying_phonons_scattering": 21, "tunnelling_percent_of_conductivity": 19}, "ground_state": {"method": "r²SCAN", "program": "our DFT code", "energy_above_hull_meV_per_atom": 0, "magnetic_order_without_4f_moments": "none"}, "notes_on_the_results": {"notes": ["The conductivity would be 25% higher without four-phonon scattering, and unchanged in the relaxation-time approximation.", "Our own correction for the longest sound waves, which phono3py's mesh samples poorly, gives 17% of the conductivity.", "The grains' walls are taken to scatter every phonon. The conductivity in grains includes 0.48 W/(m K) of tunnelling, which was calculated again with the walls' scattering added to the modes' widths. The values by axis within one grain include tunnelling.", "Tunnelling isn't calculated again for the mean values without four-phonon scattering and with one isotope of each element, but is held at 0.48 W/(m K).", "By the fitted force constants, the lowest optical mode at Γ is 69 cm⁻¹, with 42% of its kinetic energy on Lu, 31% on Pr and 27% on O (26% on O2); and the lowest mode of the waves that double the cell, at q = (1/2, 0, 1/2), is 32 cm⁻¹, moving the atoms mostly along b, with 55% of its kinetic energy on Pr, 24% on Lu and 22% on O (21% on O2). Under 40 cm⁻¹ the fit can be off by tens of cm⁻¹, and can hide a weak instability. A mode can be low because its atoms are heavy, so these shares needn't show which atom is held most loosely.", "At 300 K its phonons are strongly damped. Heat then also shifts their frequencies, which is left out, and can change the value by a third or more.", "A separate calculation of its harmonic spectrum, by frozen waves, found no imaginary mode at its own wavevectors."]}, "run_times": {"this_property": ["Drawing of randomly displaced supercells: 2 s on 4 vCPUs (AMD EPYC).", "Our DFT code, r²SCAN single point, 64 runs: from 8 s (80 atoms, 3 k-points) to 51 s (100 atoms, 2×2×2 k-mesh) on 16 vCPUs, summing to 21 min.", "Our DFT code, r²SCAN single point, 10 runs: from 20 s (60 atoms, 4 k-points) to 39 s (80 atoms, 2 k-points) on 4 vCPUs (AMD EPYC), summing to 5.6 min.", "Our DFT code, r²SCAN DFPT permittivity and Born charges with their ground state (20 atoms, 36 k-points, 144-point k-mesh for the field's response in a reduced basis): 3.0 min on 16 vCPUs (AMD EPYC).", "phono3py and FourPhonon, phonon Boltzmann transport with three-phonon scattering and randomly sampled four-phonon processes, after a fit of force constants to given forces (20 atoms, 315 three-phonon q-points): 5.2 min on 16 vCPUs (Intel Xeon).", "Together these used 8.1 vCPU-hours."]}}